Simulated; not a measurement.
{"material": "amorphous P₀.₈Dy₀.₂O₁.₆₇N₀.₄₂ on GaN", "family": "amorphous insulators on GaN and silicon carbide", "design": {"channel": "GaN", "host": "P", "guest": "Dy", "share": 0.2, "nitrogen": 0.2}, "what": "one cell of amorphous P₀.₈Dy₀.₂O₁.₆₇N₀.₄₂", "formula": "Dy7N15O58P28", "method": "Quenched from the melt with the learned potential PET-MAD, which also gave the vibrations, and relaxed with its cell in r²SCAN (our DFT code). The gap with vibrations is from one snapshot, so its difference from the gap at rest is noisy. A gap is at Γ. It passes over one filled level for every 20 anions, and up to as many empty ones that are spread over fewer than ten atoms. The optical permittivity is from r²SCAN in VASP.", "check_against_measurements": {"summary": "Barriers for holes were compared with 18 photoemission values from three groups, mostly of simple oxides on GaN. A change of insulator within one group's values was 0.63 eV off, against 1.03 eV for predicting no change, but among the metal oxides alone it was hardly better than predicting no change. Barriers for electrons failed the same check (1.6 eV off, no better than no change), and oxynitrides, the interface's own dipole and the other properties are unchecked.", "properties": {"barrier for holes": {"bar": "missed, with an error in a change of 0.63 eV, where 0.5 was allowed and predicting no change gives 1.03", "least_change_taken_as_resolved": "0.65 eV"}}, "failed": {"barrier for electrons": "an error in a change of 1.63 eV, against a bar of 0.50 and 1.60 for predicting no change"}}, "known_limit": "Against 12 measured cases on GaN and SiC, ten of this method's conduction edges were within about 0.8 eV, as often high as low. MgO's was about 3 eV too low, and that of an oxide of Al and Ti 1.5 eV too high. So a change in the barrier for electrons between insulators was no better than predicting none. Where our DFT code holds a lanthanide's 4f shell in the core, it uses pslibrary's PAW files with an added f projector. That projector was set by agreement with VASP, so a repeat in VASP isn't wholly independent.", "caveats": ["The learned potential treated Dy as Y. DFT has Dy with its 4f shell in the core, so the edges leave out any 4f levels.", "By our own rule, a cell is partly crystallised if its cations' strongest Bragg peak is over half a perfect crystal's. Glassy ones have 0.15 to 0.4 of it, and some lie between.", "The hybrid's gaps of these glasses can miss those of real films by about 2 eV either way. Silica's is 9.9 eV against a measured 8.9 (Afanas'ev and Stesmans, 2000), and MgO's barriers on GaN are 2.3 eV for holes and 0.1 for electrons, against a measured 1.2 and 2.8 (Supardan and colleagues, 2019)."], "quench_ps": 14.1, "partly_crystallised": false, "density_g_cm3": 2.96, "optical_permittivity_zz": 2.412, "gap_ev": {"r2scan": 4.998, "hse06": 6.401, "dielectric_dependent_pbe0": 8.887, "dielectric_dependent_pbe0_with_vibrations": 8.664}, "cations": {"Dy": {"anions_around": 6.714, "median_bond_angstrom": 2.282}, "P": {"anions_around": 3.893, "median_bond_angstrom": 1.582}}, "largest_force_left_ev_angstrom": 0.417, "structure_from_learned_potential": {"lattice_angstrom": [[12.274, 0.0, 0.0], [0.0, 12.274, 0.0], [0.0, 0.0, 12.274]], "sites_fractional": [["Dy", 0.7229, 0.8833, 0.0593], ["O", 0.745, 0.6837, 0.3268], ["O", 0.037, 0.2911, 0.2165], ["P", 0.6609, 0.0139, 0.3183], ["O", 0.4898, 0.4555, 0.499], ["O", 0.5158, 0.2929, 0.6203], ["O", 0.5521, 0.2274, 0.9236], ["O", 0.1438, 0.6608, 0.0169], ["O", 0.2661, 0.9878, 0.5791], ["O", 0.21, 0.9928, 0.8683], ["N", 0.3009, 0.5375, 0.516], ["O", 0.4827, 0.2789, 0.2425], ["O", 0.5506, 0.6316, 0.3276], ["N", 0.6667, 0.4391, 0.5982], ["P", 0.0258, 0.4946, 0.4101], ["Dy", 0.0308, 0.2631, 0.6051], ["P", 0.478, 0.5429, 0.8048], ["O", 0.1557, 0.1622, 0.7592], ["Dy", 0.9182, 0.7063, 0.2899], ["P", 0.3496, 0.5401, 0.1989], ["O", 0.954, 0.0517, 0.3591], ["P", 0.2385, 0.1003, 0.8197], ["P", 0.35, 0.019, 0.3526], ["O", 0.4425, 0.0521, 0.6622], ["O", 0.9783, 0.6024, 0.4385], ["O", 0.3609, 0.6701, 0.2198], ["O", 0.3149, 0.8371, 0.1143], ["P", 0.1726, 0.0312, 0.4987], ["N", 0.7564, 0.5069, 0.9997], ["O", 0.445, 0.7018, 0.0364], ["O", 0.6632, 0.2514, 0.0942], ["N", 0.0463, 0.4815, 0.0976], ["P", 0.4219, 0.5525, 0.5526], ["P", 0.7626, 0.611, 0.0773], ["O", 0.4385, 0.8744, 0.5573], ["P", 0.4715, 0.7632, 0.9199], ["O", 0.8662, 0.4228, 0.6684], ["N", 0.5997, 0.1225, 0.2844], ["N", 0.086, 0.9406, 0.4837], ["P", 0.8628, 0.1279, 0.3996], ["Dy", 0.66, 0.3172, 0.2631], ["N", 0.8787, 0.357, 0.8651], ["Dy", 0.4958, 0.79, 0.3987], ["P", 0.9208, 0.2327, 0.1851], ["P", 0.2628, 0.4602, 0.4206], ["P", 0.8314, 0.2429, 0.8045], ["O", 0.4728, 0.6604, 0.5316], ["P", 0.4098, 0.7646, 0.1437], ["N", 0.869, 0.3483, 0.1481], ["O", 0.2314, 0.058, 0.3866], ["P", 0.1186, 0.5898, 0.116], ["P", 0.7263, 0.0496, 0.8899], ["P", 0.0069, 0.8976, 0.1561], ["O", 0.4935, 0.1353, 0.0971], ["P", 0.0081, 0.9288, 0.3823], ["O", 0.3376, 0.4927, 0.316], ["O", 0.719, 0.4808, 0.7971], ["O", 0.6935, 0.4837, 0.31], ["O", 0.967, 0.4667, 0.2967], ["O", 0.3526, 0.8969, 0.3507], ["N", 0.9169, 0.5467, 0.8388], ["O", 0.4373, 0.492, 0.1364], ["O", 0.4157, 0.0568, 0.4614], ["O", 0.3494, 0.1453, 0.8366], ["N", 0.8945, 0.8459, 0.1475], ["O", 0.7957, 0.95, 0.9043], ["N", 0.6561, 0.0608, 0.999], ["O", 0.719, 0.9606, 0.2251], ["O", 0.8607, 0.6066, 0.151], ["O", 0.3645, 0.816, 0.8875], ["P", 0.9819, 0.4106, 0.1797], ["N", 0.0698, 0.9109, 0.2683], ["O", 0.9161, 0.8513, 0.4033], ["O", 0.0801, 0.9197, 0.0598], ["O", 0.2346, 0.5311, 0.1452], ["O", 0.5675, 0.834, 0.9396], ["O", 0.2546, 0.3421, 0.4348], ["O", 0.5035, 0.8156, 0.2015], ["O", 0.7505, 0.7148, 0.0133], ["O", 0.6567, 0.6073, 0.1548], ["O", 0.8069, 0.158, 0.8944], ["O", 0.0158, 0.3995, 0.4855], ["O", 0.0572, 0.4044, 0.7318], ["O", 0.1338, 0.1389, 0.5398], ["O", 0.9236, 0.2033, 0.7344], ["O", 0.6175, 0.3069, 0.4414], ["P", 0.399, 0.9877, 0.5699], ["P", 0.8129, 0.4831, 0.8922], ["O", 0.8498, 0.2143, 0.303], ["N", 0.3833, 0.0866, 0.254], ["O", 0.4304, 0.5288, 0.6822], ["N", 0.4878, 0.6634, 0.8354], ["P", 0.7375, 0.4017, 0.6934], ["O", 0.6017, 0.9343, 0.3909], ["P", 0.9499, 0.439, 0.7753], ["P", 0.4865, 0.1569, 0.2271], ["P", 0.6619, 0.6006, 0.287], ["Dy", 0.2093, 0.8321, 0.9761], ["N", 0.7232, 0.2789, 0.7385], ["O", 0.0813, 0.6584, 0.211], ["O", 0.891, 0.185, 0.502], ["O", 0.9285, 0.1284, 0.1289], ["Dy", 0.5317, 0.1789, 0.7548], ["O", 0.7545, 0.064, 0.4051], ["O", 0.1493, 0.5106, 0.3765], ["P", 0.5955, 0.1743, 0.0265], ["P", 0.5761, 0.3658, 0.5397], ["O", 0.6638, 0.061, 0.7843]]}, "structure_after_r2scan": {"lattice_angstrom": [[12.368, -0.801, 0.205], [-0.801, 11.907, 0.171], [0.205, 0.171, 12.031]], "sites_fractional": [["Dy", 0.691, 0.8769, 0.0688], ["O", 0.7169, 0.6299, 0.3538], ["O", 0.0432, 0.3138, 0.1869], ["P", 0.663, 0.0063, 0.3239], ["O", 0.4976, 0.4415, 0.4924], ["O", 0.5398, 0.2617, 0.5848], ["O", 0.5362, 0.1943, 0.9136], ["O", 0.1634, 0.6825, 0.9928], ["O", 0.241, 0.95, 0.6056], ["O", 0.2277, 0.0428, 0.8674], ["N", 0.3502, 0.5742, 0.4902], ["O", 0.4946, 0.2637, 0.2455], ["O", 0.5362, 0.6637, 0.2975], ["N", 0.6641, 0.4527, 0.6057], ["P", 0.0316, 0.4917, 0.4164], ["Dy", 0.0641, 0.2661, 0.6046], ["P", 0.4298, 0.5325, 0.8068], ["O", 0.1563, 0.2094, 0.7671], ["Dy", 0.8872, 0.6805, 0.3395], ["P", 0.3184, 0.5462, 0.1902], ["O", 0.9524, 0.0246, 0.3552], ["P", 0.249, 0.1542, 0.8052], ["P", 0.3439, 0.9847, 0.3736], ["O", 0.4234, 0.0164, 0.6908], ["O", 0.9704, 0.582, 0.4593], ["O", 0.3588, 0.677, 0.2128], ["O", 0.3208, 0.8497, 0.1062], ["P", 0.1617, 0.0055, 0.5216], ["N", 0.7764, 0.552, 0.9893], ["O", 0.42, 0.7012, 0.0184], ["O", 0.6566, 0.2586, 0.0698], ["N", 0.0227, 0.5096, 0.0727], ["P", 0.4556, 0.5444, 0.5524], ["P", 0.7974, 0.626, 0.0928], ["O", 0.3976, 0.8319, 0.5883], ["P", 0.4665, 0.761, 0.8992], ["O", 0.8686, 0.4539, 0.6552], ["N", 0.6116, 0.1159, 0.2846], ["N", 0.0545, 0.9239, 0.5107], ["P", 0.8805, 0.1093, 0.4071], ["Dy", 0.6699, 0.3277, 0.2386], ["N", 0.8875, 0.3861, 0.8582], ["Dy", 0.4745, 0.7689, 0.4297], ["P", 0.924, 0.234, 0.1859], ["P", 0.2635, 0.485, 0.4344], ["P", 0.8356, 0.2624, 0.8012], ["O", 0.5362, 0.6487, 0.5514], ["P", 0.4085, 0.7754, 0.1241], ["N", 0.8637, 0.3473, 0.1659], ["O", 0.2259, 0.0157, 0.4044], ["P", 0.1117, 0.6143, 0.0913], ["P", 0.728, 0.0479, 0.8918], ["P", 0.0273, 0.8264, 0.1747], ["O", 0.4918, 0.1122, 0.1051], ["P", 0.9825, 0.9044, 0.4059], ["O", 0.3074, 0.481, 0.3066], ["O", 0.7302, 0.4978, 0.7987], ["O", 0.6101, 0.4887, 0.2291], ["O", 0.0008, 0.4873, 0.2878], ["O", 0.3398, 0.8588, 0.3656], ["N", 0.9371, 0.5844, 0.8179], ["O", 0.3771, 0.4903, 0.1076], ["O", 0.4046, 0.0213, 0.4868], ["O", 0.3613, 0.2065, 0.7784], ["N", 0.8948, 0.8028, 0.164], ["O", 0.791, 0.9511, 0.9158], ["N", 0.6508, 0.0514, 0.0015], ["O", 0.7214, 0.9512, 0.2325], ["O", 0.8446, 0.5718, 0.1901], ["O", 0.381, 0.8373, 0.873], ["P", 0.9798, 0.4253, 0.1713], ["N", 0.0402, 0.8515, 0.302], ["O", 0.8757, 0.8319, 0.4362], ["O", 0.0952, 0.8915, 0.083], ["O", 0.1957, 0.5575, 0.1657], ["O", 0.5804, 0.8112, 0.921], ["O", 0.2318, 0.3722, 0.4885], ["O", 0.5159, 0.8348, 0.155], ["O", 0.8664, 0.7444, 0.055], ["O", 0.6885, 0.6725, 0.1437], ["O", 0.8102, 0.1686, 0.8937], ["O", 0.0129, 0.3768, 0.4683], ["O", 0.0623, 0.4431, 0.7047], ["O", 0.153, 0.1223, 0.5596], ["O", 0.9268, 0.2337, 0.7266], ["O", 0.6576, 0.3484, 0.4205], ["P", 0.3724, 0.9495, 0.5996], ["P", 0.8312, 0.5149, 0.8812], ["O", 0.8895, 0.2077, 0.3165], ["N", 0.3884, 0.0613, 0.2759], ["O", 0.426, 0.4958, 0.6768], ["N", 0.4596, 0.6617, 0.8102], ["P", 0.7419, 0.419, 0.693], ["O", 0.5896, 0.9215, 0.3977], ["P", 0.9588, 0.4724, 0.754], ["P", 0.4947, 0.1382, 0.2361], ["P", 0.6327, 0.6075, 0.2662], ["Dy", 0.2289, 0.8707, 0.9613], ["N", 0.7271, 0.2892, 0.7395], ["O", 0.0664, 0.6972, 0.1769], ["O", 0.9207, 0.1526, 0.5137], ["O", 0.9165, 0.133, 0.121], ["Dy", 0.5443, 0.161, 0.7392], ["O", 0.7591, 0.0563, 0.4113], ["O", 0.1566, 0.545, 0.4137], ["P", 0.5879, 0.1604, 0.0195], ["P", 0.5956, 0.3681, 0.5257], ["O", 0.6712, 0.0529, 0.7828]]}, "run_times": ["r²SCAN and HSE06 on the channel's crystal in our DFT code (4 atoms): 11 s on 16 vCPUs (Intel Xeon).", "melt, quench and vibrations of the glass with PET-MAD, 6 runs (108 atoms): 1,789 to 2,422 s each on 4 vCPUs (AMD EPYC).", "r²SCAN relaxation of the glass in our DFT code, 5 runs (108 atoms): 237 to 2,821 s each on 16 vCPUs (AMD EPYC, Intel Xeon).", "levels of the glass in our DFT code, once with HSE06 and twice with dielectric-dependent PBE0, 5 runs (108 atoms): 216 to 279 s each on 16 vCPUs (AMD EPYC).", "r²SCAN relaxation of the glass in our DFT code, with no result: 539 s on 16 vCPUs (AMD EPYC).", "melt and quench of the insulator on the channel with PET-MAD, 10 runs (300 atoms): 807 to 5,906 s each on 16 vCPUs (AMD EPYC, Intel Xeon).", "r²SCAN relaxation of the stack in our DFT code, 10 runs (390 atoms): 455 to 2,543 s each on 16 vCPUs (AMD EPYC, Intel Xeon)."]}